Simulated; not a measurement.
{"property": "migration barrier of a dopant or an impurity", "host": "SiC", "host_structure": "4H", "guest": "N", "defect": "interstitial N", "charge": -1, "unpaired_electrons": 0, "choice_of_charge": "A rough first look in r²SCAN tried the charges +3, +1, 0 and −1. This one was taken as the lowest of those over part of the gap. It needn't be the stable one at a given Fermi level.", "definition": "The highest point of the lowest path that was found on which the guest can travel without end in at least one direction, counted from the defect's lowest form (a form is a relaxed local minimum), at a fixed charge and spin. As for diffusion in equilibrium, the path needn't pass through that form, though a guest that starts there has to get out of it first. The guest may take a host atom's site while that atom stays beside it (within 3.3 Å for the lowest form, unless the path has a lower one, and about 4.7 Å on the way, or 0.3 Å more in the larger cell). It leaves out the energy to form the defect, and any trapping at others.", "method": "Plane-wave PAW DFT in our DFT code, on the host's r²SCAN lattice, with the supercell fixed and all atoms free. Forms were relaxed from many starts and joined by climbing-image elastic bands, in r²SCAN at 420 eV, in 96 sites with one mean-value k-point. The search then went on from its low forms and hops in 400 sites with one mean-value k-point. In all it took 121 relaxations and 97 bands in r²SCAN. r²SCAN's barrier is from single points on the deciding structures, at 520 eV with 2×2×2 k-points. HSE06's adds to each of those the change from r²SCAN to HSE06 in the 96-site cell, where both relaxed the forms and the bands. HSE06 had no search of its own. The barrier has no spin polarisation. Single points at 420 eV, with the searches' k-points, then tested the lowest form and the highest saddle against r²SCAN's triplet and, if that lay under 2.5 eV above, against a start with opposite spins. Warnings about magnetism can come from those. A charged cell has a uniform background, and no correction, which would nearly cancel in a barrier. There is no zero-point, thermal, spin–orbit or added dispersion term.", "known_errors": "Against measured barriers of interstitials, r²SCAN missed 13 in covalent semiconductors, mostly silicon, by 0.11 eV on average (at worst 0.75 too low); 5 of H, Li and He in TiO₂, SnO₂ and In₂O₃ by 0.42 eV on average (at worst 1.15 too low); and 10 loosely measured ones, most in nitrides, by 0.43 eV on average (at worst 1.15 too low). HSE06 did about as well. None was of a halogen or in HfO₂, ZrO₂ or Al₂O₃, and a measured barrier can include trapping or be along a harder direction. The search can miss a lower form or path. A second one, with other random starts and twice the effort, moved 3 of 97 barriers by over 0.1 eV. VASP, on the same structures, came within 0.02 eV of 18 r²SCAN barriers of closed-shell defects in hosts with a gap, on average, and 0.11 at worst.", "migration_barrier_eV": {"r2SCAN": 2.48, "HSE06": 2.68}, "r2SCAN_barrier_is_for_travel": "within the (0 0 1) plane", "directions": {"about": "These are r²SCAN's as relaxed, and those by extent count from form A. Directions and planes are in the conventional cell, and stand for their equivalents, which together may span more dimensions than one path does. All but the lowest had a lighter search, and so are upper bounds.", "r2SCAN_barriers_by_extent_of_travel_eV": {"within the (0 0 1) plane": 2.51, "in all three dimensions": 3.24}}, "path": {"about": "Structures and energies here are r²SCAN's as relaxed, before the final single points, and energies count from form A. A letter stands for all of a form's copies by symmetry, and a hop may be taken either way. Up to five of the lowest forms are listed, with those on the path. Other atoms than those named may lie well off their sites. A hop's end can differ from its form's energy, since with few k-points the copies do, and since nearly alike structures count as one form.", "forms": {"A": {"r2SCAN_energy_eV": 0.0, "is": "N between the sites. Nearest to the guest are 1 C at 1.43 Å, 1 Si at 1.63 Å and 1 Si at 1.90 Å."}, "B": {"r2SCAN_energy_eV": 0.07, "is": "N between the sites. Nearest to the guest are 1 C at 1.44 Å, 1 Si at 1.63 Å and 1 Si at 1.92 Å."}, "C": {"r2SCAN_energy_eV": 0.15, "is": "N 0.9 Å from a site of C. Nearest to the guest are 1 C at 1.43 Å and 2 Si at 1.61 to 1.75 Å."}, "D": {"r2SCAN_energy_eV": 0.29, "is": "N 0.8 Å from a site of C. Nearest to the guest are 1 C at 1.43 Å and 2 Si at 1.65 to 1.68 Å."}, "E": {"r2SCAN_energy_eV": 0.37, "is": "N 0.9 Å from a site of C. Nearest to the guest are 1 C at 1.45 Å and 2 Si at 1.64 to 1.78 Å."}, "F": {"r2SCAN_energy_eV": 0.48, "is": "N 0.9 Å from a site of C. Nearest to the guest are 1 C at 1.43 Å and 2 Si at 1.62 to 1.74 Å."}, "G": {"r2SCAN_energy_eV": 0.53, "is": "N 0.9 Å from a site of C. Nearest to the guest are 1 C at 1.42 Å and 2 Si at 1.61 to 1.76 Å."}}, "hops": [{"hop": 1, "between": ["A", "D"], "largest_moves": "N by 1.3 Å", "r2SCAN_energies_along_it_eV": [0.0, 0.76, 2.51, 1.06, 0.29], "is_the_highest": true}, {"hop": 2, "between": ["D", "E"], "largest_moves": "N by 0.9 Å", "r2SCAN_energies_along_it_eV": [0.35, 0.4, 0.49, 0.42, 0.37]}, {"hop": 3, "between": ["E", "E"], "largest_moves": "C by 0.7 Å and N by 0.4 Å", "r2SCAN_energies_along_it_eV": [0.37, 0.55, 0.63, 0.55, 0.38]}, {"hop": 4, "between": ["A", "G"], "largest_moves": "N by 1.3 Å", "r2SCAN_energies_along_it_eV": [0.0, 0.12, 0.48, 0.7, 0.53]}, {"hop": 5, "between": ["G", "F"], "largest_moves": "C by 0.7 Å and N by 0.5 Å", "r2SCAN_energies_along_it_eV": [0.59, 0.97, 0.74, 0.59, 0.51]}, {"hop": 6, "between": ["F", "F"], "largest_moves": "N by 1.0 Å", "r2SCAN_energies_along_it_eV": [0.5, 0.54, 0.69, 0.54, 0.48]}], "a_sequence_of_hops_that_repeats": [1, 2, 3, 2, 1, 4, 5, 6, 5, 4], "at_the_highest_saddle": "Nearest to the guest are 2 Si at 1.60 to 1.72 Å, 1 C at 1.77 Å and 1 C at 2.03 Å."}, "r2SCAN_as_relaxed_by_sites_in_the_supercell_eV": {"96": 2.48, "400": 2.51, "96, for the larger cell's form and saddle": 2.48}, "structures": {"about": "The cells are the host's r²SCAN ones. The atoms are those within 4.5 Å of the guest, in Å from it, as r²SCAN relaxed them. The saddle needn't lie beside the lowest form.", "space_group": "P6_3mc (186)", "conventional_cell_ang": [[3.078, 0.0, 0.0], [-1.539, 2.665, 0.0], [0.0, 0.0, 10.077]], "supercell_ang": [[15.388, 0.0, 0.0], [-7.694, 13.326, 0.0], [0.0, 0.0, 20.153]], "lowest_form": ["N 0.00 0.00 0.00", "C 0.84 0.49 -1.05", "Si -1.41 -0.81 -0.11", "Si 0.36 0.21 1.86", "Si 2.15 -0.58 -0.34", "Si 0.57 2.16 -0.34", "C -1.31 -0.75 1.76", "C 2.06 -0.62 1.55", "C 0.49 2.10 1.55", "C -1.15 -2.46 -0.93", "C -2.71 0.24 -0.93", "Si 0.52 0.30 -2.85", "C 1.99 -2.37 -0.94", "C -1.06 2.92 -0.94", "Si 0.44 -3.25 -0.28", "Si -2.59 2.01 -0.28", "Si -1.14 -2.46 2.29", "Si -2.71 0.25 2.29", "C 0.44 -3.27 1.61", "C -2.62 2.02 1.61", "C 0.46 -1.50 -3.43", "C -1.07 1.15 -3.43", "Si 1.99 -2.37 2.21", "C 3.67 0.30 -0.95", "Si -1.06 2.92 2.21", "C 2.09 3.04 -0.95", "Si -1.09 -2.39 -2.81", "Si -2.62 0.25 -2.81", "C 0.44 0.25 4.02", "Si 3.58 2.07 -0.31", "Si 3.54 0.27 2.21", "Si 2.00 2.93 2.21", "Si 2.00 -2.38 -2.82", "Si -1.07 2.93 -2.82", "C 2.05 1.18 -3.47", "Si -2.66 -3.34 -0.29", "Si -4.23 -0.63 -0.29", "C 3.55 2.05 1.59"], "highest_saddle": ["N 0.00 0.00 0.00", "Si -1.18 -0.68 -0.84", "Si 0.74 0.43 1.49", "C -1.19 -0.69 1.11", "C 0.96 0.55 -1.70", "Si 2.26 -0.45 -0.94", "Si 0.74 2.18 -0.94", "C 2.31 -0.49 0.99", "C 0.74 2.25 0.99", "C -0.91 -2.34 -1.57", "C -2.48 0.38 -1.57", "Si -0.93 -2.36 1.67", "Si -2.51 0.38 1.67", "Si 0.67 -3.13 -0.90", "Si -2.38 2.14 -0.90", "C 0.66 -3.15 0.99", "C -2.39 2.14 0.99", "C 2.21 -2.26 -1.54", "C -0.85 3.04 -1.54", "C 0.66 0.38 3.44", "Si 2.22 -2.25 1.60", "Si -0.84 3.04 1.60", "Si 0.72 0.42 -3.46", "Si -2.44 -3.21 -0.90", "Si -4.00 -0.50 -0.90", "Si 2.24 3.09 1.61", "Si 3.80 0.40 1.61", "C 3.83 0.40 -1.55", "C 2.26 3.11 -1.55", "C -2.45 -3.23 0.99", "C -4.02 -0.50 0.99", "Si -0.86 -2.27 -3.45", "Si -2.40 0.39 -3.45", "C -0.88 -2.31 3.54", "C -2.44 0.40 3.54", "C -0.86 1.28 -4.07", "C 0.68 -1.38 -4.07", "Si 0.67 -1.39 4.11", "Si -0.87 1.27 4.11", "Si 3.78 2.18 -0.92", "C 3.78 2.18 0.98"]}, "warnings_in_any_run_including_those_set_aside": {"cutoff_below_recommended": "The cutoff of 420 eV is below the recommended 500 eV.", "neb_end_point": "The last end point has a residual force of 0.0685 eV/Å, so the barrier from this end point is underestimated.", "lost_moment": "An atom or the cell lost its initial magnetic moment."}, "run_times": ["a first look at one charge, with several r²SCAN relaxations side by side, in our DFT code (97 atoms): 192 s on 16 vCPUs (AMD EPYC).", "a stretch of the search, which is many r²SCAN relaxations and elastic bands, in our DFT code, 4 runs (97 to 401 atoms): 1,143 to 6,265 s each on 16 vCPUs (AMD EPYC).", "r²SCAN single point, in our DFT code, 2 runs (97 atoms): 11 s each on 16 vCPUs (AMD EPYC).", "r²SCAN single point, at the higher cutoff and on the finer mesh, in our DFT code, 4 runs (401 atoms): 294 to 362 s each on 16 vCPUs (AMD EPYC).", "relaxations in r²SCAN and then in HSE06, in our DFT code, 3 runs (97 atoms): 51 to 79 s each on 16 vCPUs (AMD EPYC).", "elastic bands in r²SCAN and then in HSE06, with their ends' relaxations, in our DFT code (97 atoms): 252 s on 16 vCPUs (AMD EPYC).", "HSE06 single point, in our DFT code (97 atoms): 33 s on 16 vCPUs (AMD EPYC).", "r²SCAN single points that test a closed shell against spin-polarised states, in our DFT code (401 atoms): 518 s on 16 vCPUs (AMD EPYC).", "r²SCAN and HSE06 single points that test a closed shell against spin-polarised states, in our DFT code, 2 runs (97 atoms): 118 to 126 s each on 16 vCPUs (AMD EPYC)."]}